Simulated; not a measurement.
{"formula": "BaInAlTe4", "space_group": "P4/nbm", "property": "vacancy", "of": {"defect": "Te vacancy", "charge": 0}, "method": {"name": "r²SCAN+rVV10 supercell, relaxed in a fixed cell", "program": "dft", "known_error": "In 25 pure metals the vacancy's energy was 0.3 eV from the measured one on average and up to 1.1 eV off, and five vacancies other than O's in compounds with a gap were 0.2 to 1.1 eV too low; no alloy or metallic compound was checked, and of magnetic compounds only two oxides, whose O vacancies were 0.3 and 0.9 eV too high."}, "notes": ["It is in a supercell of 84 atoms that repeats every 12.2 Å.", "In the compound the chemical potential of Te is at most its element's, and wherever it is lower, the vacancy costs less by as much.", "Only the neutral defect was calculated, though in a crystal with a gap a charged one may cost less.", "The values leave out spin–orbit coupling.", "The remaining notes are on the crystal's structure and ground state.", "The gap in r²SCAN+rVV10 is typically 20 to 30% too narrow, by our tests.", "With spin–orbit coupling a gap in r²SCAN+rVV10 is usually too narrow, so it needn't be nearer the real one than the gap without."], "values": {"formation_energy_with_its_atom_put_in_its_element_eV": 2.35, "the_same_with_no_atom_moved_eV": 3.15, "element_as": "trigonal Te (space group P3_121)", "change_of_net_moment_muB": 0.0}, "structure": {"origin_choice": 2, "cell": {"a": 8.606, "c": 7.01}, "sites": [["Ba", "2a", 0.25, 0.25, 0], ["In", "2d", 0.75, 0.25, 0.5], ["Al", "2c", 0.75, 0.25, 0], ["Te", "8m", 0.0786, 0.9214, 0.2345]], "relaxed_in": "r²SCAN+rVV10", "starting_structure": "a calculated one, made by putting other elements into a structure from the Materials Project or the Crystallography Open Database and relaxing it with the learned potential PET-OMat"}, "ground_state": {"method": "r²SCAN+rVV10", "program": "dft", "energy_above_hull_meV_per_atom": 3, "magnetic_order": "none"}, "notes_on_the_results": {"notes": ["Relaxing moves the nearest atoms: 1 Al by 0.04 Å outwards; 1 In by 0.64 Å inwards. The only distance that shortens by 0.4 Å or more, to under 3.6 Å, is Al–In, from 3.50 to 2.86 Å.", "The crystal's gap in r²SCAN+rVV10 is 1.30 eV, and the vacancy leaves no level deep in it, and no free electrons or holes. Its filled levels lie up to about 0.2 eV above the valence band, so any electrons that it frees lie there or lower.", "A learned potential (PET-OMat) gave DFT its first guess, and found no other low minimum by pushing the atoms around this vacancy. From the undistorted crystal, DFT reached the same energy."]}, "run_times": {"this_property": ["The learned potential PET-OMat, relaxations of a supercell with a vacancy (83 atoms, 1 defect position): 52 s on 16 vCPUs (AMD EPYC).", "r²SCAN+rVV10 relaxation in a fixed cell, 3 runs (4 k-points): from 89 s (84 atoms, 5 steps) to 2.3 min (83 atoms, 10 steps) on 16 vCPUs (Intel Xeon), summing to 5.6 min.", "r²SCAN+rVV10 single point, 6 runs (83 atoms): from 47 s (4 k-points) to 2.7 min (4 k-points, spin-polarised) on 16 vCPUs (Intel Xeon), summing to 11 min.", "r²SCAN+rVV10 single point, 2 runs (14 atoms): 12 s (24 k-points) and 14 s (48 k-points) on 4 vCPUs (Intel Xeon 6975P-C).", "Together these used 4.7 vCPU-hours.", "Its runs, timed or not, include those on the perfect crystal, but not any shared ones behind its element's energy."]}}